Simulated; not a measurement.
{"formula": "BaCaZr2O6", "space_group": "P4/mmm", "property": "relaxed structure and formation energy", "method": {"name": "r²SCAN", "program": "dft", "known_error": "On oxides and halides in our tests, it missed measured formation enthalpies by 0.07 eV per atom and volumes by 1% on average. Its competing phases and elements may have used any of our builds. Put on one zero, their energies agreed within 0.13 meV per atom in nine of ten, but about one magnetic run in fifty ended in another state."}, "notes": ["A learned potential took the relaxation's first steps, and DFT finished it. No distortion of lower symmetry was looked for, except any that an order of spins or orbitals brings, so the crystal may be unstable against one.", "The hull is built from a list of measured and predicted phases of these elements, in the same method. Most of those were relaxed by a learned potential and then loosely by DFT, which in a few left the potential's cell as it was.", "In our tests the cohesive energies of 22 transition metals missed by 0.4 eV per atom on average, and a compound carries its elements' errors in proportion.", "A label such as O1 counts that element's sites, in the structure's order.", "The formation energy is relative to bcc Ba, fcc Ca, ω-Zr (lower in r²SCAN than its usual form) and O₂ molecules.", "The relaxed crystal is itself among the listed phases, one from the Materials Project.", "The gap in r²SCAN is typically 20 to 30% too narrow, by our tests."], "structure": {"cell": {"a": 4.158, "c": 8.312}, "sites": [["Ba", "1a", 0, 0, 0], ["Ca", "1b", 0, 0, 0.5], ["Zr", "2h", 0.5, 0.5, 0.2556], ["O", "1c", 0.5, 0.5, 0], ["O", "1d", 0.5, 0.5, 0.5], ["O", "4i", 0, 0.5, 0.2608]], "relaxed_in": "r²SCAN", "before_relaxation": {"source": "a calculated one from the Materials Project", "space_group": "P4/mmm", "cell": {"a": 4.209, "c": 8.412}, "sites": [["Ba", "1a", 0, 0, 0], ["Ca", "1b", 0, 0, 0.5], ["Zr", "2h", 0.5, 0.5, 0.2552], ["O", "1c", 0.5, 0.5, 0], ["O", "1d", 0.5, 0.5, 0.5], ["O", "4i", 0, 0.5, 0.2592]]}}, "values": {"formation_energy_eV_per_atom": -3.497, "energy_above_hull_meV_per_atom": 98, "cohesive_energy_eV_per_atom": 6.75, "band_gap_eV": 3.81, "gap_is_direct": false, "least_direct_gap_eV": 4.12, "density_g_per_cm3": 5.27, "volume_Å3_per_atom": 14.37, "magnetic_order": "none", "dimensions_of_bonding": 3, "is_polar": false, "nearest_neighbours_Å": {"Zr–O": 2.03, "Ca–O": 2.88, "Ba–O": 2.94}, "neighbours": {"Ba": "12 O (4 at 2.94 and 8 at 3.00 Å) [BaO₁₂ cuboctahedron]", "Ca": "12 O (8 at 2.88 and 4 at 2.94 Å) [CaO₁₂ cuboctahedron]", "Zr": "6 O (1 at 2.03, 4 at 2.08 and 1 at 2.12 Å) [ZrO₆ octahedron]", "O1": "2 Zr at 2.12 Å (180° apart) and 4 Ba at 2.94 Å", "O2": "2 Zr at 2.03 Å (180° apart) and 4 Ca at 2.94 Å", "O3": "2 Zr at 2.08 Å (178° apart), 2 Ca at 2.88 Å and 2 Ba at 3.00 Å"}, "shortest_distances_of_other_pairs_Å": {"Ca–Zr": 3.57, "Ba–Zr": 3.63}, "lowest_mixture_of_other_formulas": [{"formula": "BaZrO3", "space_group": "Pm-3m", "share_of_atoms": 0.5, "formation_energy_eV_per_atom": -3.596, "structure_is_from": "the Materials Project"}, {"formula": "CaZrO3", "space_group": "Pnma", "share_of_atoms": 0.5, "formation_energy_eV_per_atom": -3.595, "structure_is_from": "the Materials Project"}], "energy_above_that_mixture_meV_per_atom": 98}, "notes_on_the_results": {"notes": ["Through its 12 O, Ba shares faces with 4 Ba, 2 Ca and 8 Zr, and corners with 4 Ba and 8 Ca. Through its 12 O, Ca shares faces with 2 Ba, 4 Ca and 8 Zr, and corners with 8 Ba and 4 Ca. Through its 6 O, Zr shares faces with 4 Ba and 4 Ca, and corners with 6 Zr (Zr–O–Zr 178 to 180°).", "Another structure of this formula, one from the Materials Project in space group Imm2, lies 54 meV per atom below the crystal. That structure has a formation energy of −3.551 eV per atom and 14.0 Å³ per atom, and is listed with 10 atoms in its primitive cell. On its own mesh of k-points, that structure's gap is 4.3 eV in r²SCAN.", "No moments survive from a start with parallel spins.", "The band gap is indirect, from M to Γ. The least direct gap lies at Γ."]}, "run_times": {"relaxation_and_ground_state": ["The learned potential PET-MAD, first guess at the structure, which DFT may not use (10 atoms): 11 s on 4 vCPUs (Intel Xeon).", "r²SCAN single point, 2 runs (10 atoms): 7 s (64 k-points, spin-polarised) and 8 s (294 k-points) on 4 vCPUs (AMD EPYC).", "r²SCAN relaxation (10 atoms, 64 k-points, 5 steps): 9 s on 4 vCPUs (AMD EPYC).", "r²SCAN single point with band energies, 2 runs (10 atoms, 64 k-points): 6 s (bands at 6 k-points) and 9 s (bands at 64 k-points) on 4 vCPUs (AMD EPYC).", "Together these used 3.3 vCPU-minutes."]}}